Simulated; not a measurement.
{"formula": "Rb3Sr2PaS6", "space_group": "C2/m", "property": "Bader charges", "method": {"name": "r²SCAN+rVV10, with Bader's analysis of the density", "program": "our DFT code", "known_error": "In our tests on over 100 crystals, our DFT code's and VASP's mean charges of an element differed by 0.01 e in the median, and by about 0.3 e at most, in perchlorates, where our DFT code's match a calculation with all the electrons."}, "notes": ["A Bader charge is not an oxidation state: in a salt it's usually smaller, and in an alloy it also counts how the atoms share the space.", "Our own script averages the atoms' charges, and gives any maximum of the density on a bond between two like atoms of a non-metal or metalloid to those atoms.", "The values leave out spin–orbit coupling.", "The remaining notes are on the crystal's structure and ground state.", "Few compounds of Pa have been made, so a missing competing phase is likelier than usual.", "The gap in r²SCAN+rVV10 is typically 20 to 30% too narrow, by our tests.", "With spin–orbit coupling a gap in r²SCAN+rVV10 is usually too narrow, so it needn't be nearer the real one than the gap without."], "structure": {"cell": {"a": 7.363, "b": 12.728, "c": 7.955, "beta": 107.95}, "sites": [["Rb", "2a", 0, 0, 0], ["Rb", "4g", 0, 0.3261, 0], ["Sr", "4h", 0, 0.166, 0.5], ["Pa", "2d", 0, 0.5, 0.5], ["S", "4i", 0.2674, 0, 0.7009], ["S", "8j", 0.2169, 0.3493, 0.6988]], "relaxed_in": "r²SCAN+rVV10", "starting_structure": "a calculated one from the Alexandria database"}, "values": {"mean_charges_e": {"Rb": 0.8, "Sr": 1.53, "Pa": 2.38, "S": -1.31}, "mean_basin_volumes_Å3": {"Rb": 28.5, "Sr": 19.1, "Pa": 18.9, "S": 35.4}}, "ground_state": {"method": "r²SCAN+rVV10", "program": "our DFT code", "energy_above_hull_meV_per_atom": 0, "magnetic_order": "none"}, "run_times": {"this_property": ["Our DFT code, r²SCAN+rVV10 single point with Bader charges (12 atoms, 5×5×5 k-mesh): 17 s on 16 vCPUs (Intel Xeon)."]}}